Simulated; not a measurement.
{"formula": "Na2CdTeS", "space_group": "P3m1", "property": "refractive index and optical absorption", "method": {"name": "r²SCAN+rVV10 by independent particles, moved to HSE06's gap, without excitons, local fields, phonons or spin–orbit coupling", "program": "dft", "known_error": "In our tests on 54 crystals with direct gaps over 1.2 eV, it missed the refractive index measured below the gap by 3% on average, while Abbe numbers were about a quarter too high, and absorption near the edge was often only half the measured."}, "notes": ["The onsets share the error of HSE06's gap. In our tests on 150 semiconductors to which it gave 1 to 4 eV, HSE06 missed the measured gap by 0.3 eV on average, and was up to about 1 eV too narrow in ionic ones.", "The remaining notes are on the crystal's structure and ground state.", "The gap in r²SCAN+rVV10 is typically 20 to 30% too narrow, by our tests.", "With spin–orbit coupling a gap in r²SCAN+rVV10 is usually too narrow, so it needn't be nearer the real one than the gap without."], "caution": "Some of these results are doubtful; see the notes after them.", "values": {"refractive_index_at_long_wavelengths": 2.34, "electronic_permittivity": 5.45, "refractive_index_at_589_nm": 2.57, "refractive_index_at_589_nm_by_polarisation": {"across c": 2.61, "along c": 2.49}, "birefringence_at_long_wavelengths": 0.047, "birefringence_at_589_nm": 0.119, "abbe_number": null, "onset_of_direct_absorption_at_1_per_μm_eV": 2.3, "onset_above_band_gap_eV": 0.03, "onset_of_direct_absorption_at_10_per_μm_eV": 3.17, "direct_absorption_at_589_nm_per_μm": 0, "efficiency_of_an_ideal_solar_cell_0.5_μm_thick_by_direct_absorption_percent": 16.1}, "structure": {"cell": {"a": 4.574, "c": 7.116}, "sites": [["Na", "1a", 0, 0, 0], ["Na", "1b", "1/3", "2/3", 0.2699], ["Cd", "1c", "2/3", "1/3", 0.716], ["Te", "1a", 0, 0, 0.5539], ["S", "1c", "2/3", "1/3", 0.072]], "relaxed_in": "r²SCAN+rVV10", "starting_structure": "a calculated one, made by putting other elements into a structure from the Materials Project or the Crystallography Open Database and relaxing it with the learned potential PET-OMat"}, "ground_state": {"method": "r²SCAN+rVV10", "program": "dft", "energy_above_hull_meV_per_atom": 1, "magnetic_order": "none"}, "notes_on_the_results": {"notes": ["Every transition is moved up by 0.35 eV, which makes the least direct gap 2.27 eV, as in HSE06. That is also its band gap.", "The transition across r²SCAN+rVV10's least direct gap, at Γ, is allowed: its Kane energy 2|p|²/m is 8.21 eV, as a mean over polarisations (12 across c and 0.00 along c). That is summed over the 2 transitions within about 0.03 eV of the lowest. Another strong transition lies only 0.06 eV higher, and isn't counted.", "The polarisations' onsets lie close together: their spread, from where one reaches 1 per μm to where all do, is 0.08 eV.", "Up to 9 eV, the mean ε₂, smoothed by 0.1 eV, has peaks of 7.8 at 4.1 eV, 7.2 at 4.9 eV, 8.0 at 5.7 eV and 7.2 at 7.0 eV.", "The mean index rises by 0.2116 from 656 to 486 nm, for an Abbe number of 7.4, which doesn't count, since the crystal absorbs at or near those wavelengths.", "Sunlight (AM1.5G) offers 9.5 mA/cm² above the band gap of 2.27 eV, of which a film 500 nm thick on a mirror, with no reflection at its front, absorbs 8.9. With only the radiative loss of a perfect absorber with that gap, a film's efficiency would be 16.1%.", "Spin–orbit coupling, which is left out, narrows the least direct gap by 0.27 eV, and may move the onsets by as much. The absorption at 589 nm could then be much stronger."]}, "run_times": {"this_property": ["HSE06 single point with band energies (5 atoms, 100 k-points, bands at 2 k-points): 14 s on 16 vCPUs (AMD EPYC).", "r²SCAN+rVV10 single point with independent-particle optics (5 atoms, 144 k-points, 55 bands, k·p interpolation between the k-points): 23 s on 4 vCPUs (AMD EPYC).", "r²SCAN+rVV10 single point with independent-particle optics (5 atoms, 144 k-points, 1 k-point for the optics, 10 empty bands): 11 s on 4 vCPUs (AMD EPYC).", "Together these used 6.0 vCPU-minutes."]}}